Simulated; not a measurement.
{"formula": "K3GdF6", "space_group": "P2_1/c", "property": "the optical frequencies, with the atoms that move in each", "method": {"name": "lattice dynamics at Γ, starting from the crystal as relaxed in PBEsol", "program": "our DFT code", "run_in": "PBEsol", "as_run": ["Our DFT code calculated the vibrations at Γ by perturbation theory in PBEsol, for the relaxed crystal, in its magnetic order."], "in_general": "The harmonic frequencies at the zone centre of the primitive cell are calculated in the ground state's own method and magnetic order, for a metal or an insulator. They leave out the longitudinal shift, anharmonicity and the rest of the zone, so they can't show that a crystal is stable. Against 15 or more crystals' measurements, r²SCAN's and HSE06's highest frequency was typically 2 or 3% off, more if soft. Our DFT code gives the force constants, or VASP the forces on displaced atoms, from which our own scripts take them. The scripts impose the crystal's symmetry and the acoustic sum rule, and find the modes."}, "notes": ["Our DFT code calculated the vibrations at Γ by perturbation theory in PBEsol, for the relaxed crystal, in its magnetic order."], "caution": "Some of these results are doubtful; see the notes after them.", "structure": {"cell": {"a": 6.323, "b": 6.579, "c": 10.918, "beta": 124.18}, "sites": [["K", "2a", 0, 0, 0], ["K", "4e", 0.2218, 0.0535, 0.7416], ["Gd", "2d", 0.5, 0, 0.5], ["F", "4e", 0.1656, 0.1805, 0.4476], ["F", "4e", 0.2458, 0.7302, 0.4199], ["F", "4e", 0.3983, 0.0676, 0.2744]], "relaxed_in": "PBEsol", "starting_structure": "a calculated one from the Materials Project"}, "values": {"lowest_optical_vibration_at_Γ_in_cm⁻¹": 17, "highest_vibration_at_Γ_without_the_longitudinal_shift_in_cm⁻¹": 453}, "notes_on_the_results": {"notes": ["Optical vibrations at Γ in cm⁻¹, each with the element that has the largest share of its kinetic energy: 17 (61% F), 24 (52% F), 35 (63% F), 50 (81% F), 63 (59% Gd), 66 (49% Gd), 69 (80% F), 72 (74% K), 82 (63% F), 86 (58% K), 94 (61% F), 97 (76% K), 100 (89% K), 100 (51% K), 100 (64% F), 103 (63% K), 111 (65% K), 113 (56% F), 121 (73% K), 127 (74% F), 128 (45% K), 130 (57% K), 139 (38% F), 140 (65% K), 140 (69% K), 144 (58% K), 148 (51% F), 149 (48% F), 152 (51% K), 155 (53% F), 155 (42% F), 163 (71% K), 173 (78% F), 173 (73% F), 184 (89% F), 185 (58% F), 198 (99% F), 198 (50% F), 204 (49% F), 205 (69% F), 207 (100% F), 208 (85% F), 210 (94% F), 222 (74% F), 230 (99% F), 334 (85% F), 338 (84% F), 341 (84% F), 348 (100% F), 356 (82% F), 359 (100% F), 360 (100% F), 363 (84% F), 372 (81% F), 384 (99% F), 451 (100% F), 453 (100% F). In a polar crystal these are the transverse frequencies.", "The lowest frequency is too near zero to tell whether the crystal would distort, since for such a vibration a real one under 20 cm⁻¹ can't be told from an imaginary one.", "Each element's frequency in cm⁻¹, if one of its atoms moved in every primitive cell, all in step, with the other atoms held, as a root mean square over sites and directions: K 130, Gd 169 and F 243. The root mean square of all the frequencies at Γ, with the three acoustic ones as zero, is 208 cm⁻¹."], "on_the_method": {"caveats": ["The lowest frequency is too near zero to tell whether the crystal would distort, since for such a vibration a real one under 20 cm⁻¹ can't be told from an imaginary one."]}}, "run_times": {"this_calculation": ["Our DFT code, PBEsol DFPT Γ-point phonons with their ground state (20 atoms, 24 k-points, spin-polarised): 4.0 min on 16 vCPUs (AMD EPYC)."]}}